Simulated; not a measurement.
{"formula": "MgInGaSe4", "space_group": "I-4", "property": "electric field gradients and quadrupole couplings", "method": {"name": "r²SCAN+rVV10", "program": "dft", "known_error": "In our tests on 74 crystals, 83 quadrupole couplings of various elements lay typically 10% from the measured ones, and within 25% four times in five, though small ones can be far off."}, "notes": ["The gradients are for atoms at rest. Vzz is the tensor's principal value of largest size. A coupling is the size of eQVzz/h, for the isotope's tabulated quadrupole moment Q (Stone, IAEA, INDC(NDS)-0833, 2021).", "Spin–orbit coupling is left out, which can move the gradients at and beside In. In our tests it moved some heavy elements' by next to nothing, and Bi's in Bi₂Se₃ by over half.", "The remaining notes are on the crystal's structure and ground state.", "The gap in r²SCAN+rVV10 is typically 20 to 30% too narrow, by our tests."], "values": {"sites": {"Mg": {"Vzz_1e21_V_per_m2": 0.038, "asymmetry": 0.0, "isotope": "25Mg", "quadrupole_coupling_size_MHz": 0.183, "highest_NQR_line_MHz": 0.055}, "In": {"Vzz_1e21_V_per_m2": -0.034, "asymmetry": 0.0, "isotope": "115In", "quadrupole_coupling_size_MHz": 0.638, "highest_NQR_line_MHz": 0.106}, "Ga": {"Vzz_1e21_V_per_m2": 1.46, "asymmetry": 0.0, "Vzz_axis": "along c", "isotope": "69Ga", "quadrupole_coupling_size_MHz": 6.02, "highest_NQR_line_MHz": 3.01}, "Se": {"Vzz_1e21_V_per_m2": -20.7, "asymmetry": 0.65}}}, "structure": {"cell": {"a": 5.873, "c": 10.936}, "sites": [["Mg", "2a", 0, 0, 0], ["In", "2b", 0, 0, 0.5], ["Ga", "2c", 0, 0.5, 0.25], ["Se", "8g", 0.2461, 0.2509, 0.8594]], "relaxed_in": "r²SCAN+rVV10", "starting_structure": "a calculated one from the Alexandria database"}, "ground_state": {"method": "r²SCAN+rVV10", "program": "dft", "energy_above_hull_meV_per_atom": 7, "magnetic_order": "none"}, "notes_on_the_results": {"notes": ["By Löwdin's projections, Ga's p orbital along the axis of Vzz holds 0.60 electrons, and the two across it 0.58 each on average. These counts move charge from anions to cations, so they compare only between sites with like neighbours, and to about 0.03 electron. In our tests an imbalance of under 0.2 electron followed the gradient poorly."]}, "run_times": {"this_property": ["r²SCAN+rVV10 single point with electric field gradients (7 atoms, 200 k-points): 19 s on 4 vCPUs (AMD EPYC).", "r²SCAN+rVV10 single point (7 atoms, 200 k-points): 20 s on 4 vCPUs (AMD EPYC).", "Together these used 2.6 vCPU-minutes."]}}